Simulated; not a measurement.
{"formula": "LiSrNiF6", "space_group": "P-31c", "property": "lattice thermal conductivity", "of": {"temperature_K": 300}, "method": {"name": "the phonons' Boltzmann equation with three-phonon, four-phonon and isotope scattering but none by spins, and wave-like tunnelling between branches, on forces from r²SCAN+U", "program": "The DFT code, phono3py 4.13 and FourPhonon 1.3, with our own scripts for the force constants", "known_error": "In our tests near 300 K, some in PBEsol, crystals that were too anharmonic for this method or had imaginary modes came out at 0.3 to 4 times the measured value."}, "notes": ["The crystal is taken as perfectly ordered, and any mixing of its elements on one kind of site, as in a solid solution, would usually lower the conductivity, and greatly if their masses differ widely.", "The forces are those of the antiferromagnetic state that was calculated, at 0 K. Heat that the spins carry is left out, and so is their scattering of phonons. That scattering would lower the lattice's part, above all where the spins are disordered. In our test at 300 K, MnF₂, MnO and MnTe, and NiO and Fe₂O₃ with a U, came out at 0.7 to 1.4 times their measured conductivities, but Cr₂O₃ at 3.4 times.", "Wavevectors q are in the reciprocal axes of the conventional cell.", "The remaining notes are on the crystal's structure and ground state.", "In our tests on five chlorides and bromides, the gap in r²SCAN with a U was up to 1.5 eV too narrow. We have tested no fluoride, whose gap may be several eV too narrow.", "r²SCAN+U can choose the wrong magnetic order, or give one to a crystal that really has none."], "caution": "Some of these results are doubtful; see the notes after them.", "structure": {"cell": {"a": 5.15, "c": 10.383}, "sites": [["Li", "2c", "1/3", "2/3", 0.25], ["Sr", "2b", 0, 0, 0], ["Ni", "2d", "2/3", "1/3", 0.25], ["F", "12i", 0.0171, 0.3755, 0.6466]], "relaxed_in": "r²SCAN+U (U = 2.4 eV on Ni)", "starting_structure": "a calculated one from the Materials Project"}, "values": {"conductivity_W_per_m_K": null}, "ground_state": {"method": "r²SCAN+U", "program": "dft", "energy_above_hull_meV_per_atom": 27, "magnetic_order": "antiferromagnetic", "kind_of_order_is_decided_in_this_method": false}, "notes_on_the_results": {"notes": ["Those differ slightly, which adds to the error of any difference between the runs, and can by itself fail a check.", "The conductivity isn't settled, since at 300 K the calculated widths of its phonons are on average 8.4% of their frequencies, and we trust this perturbation theory only up to 8%. The fitted force constants give no imaginary phonon.", "The solution itself came to 1.77 W/(m K), as a mean over directions. That and the figures below may be far off, and count as no values. In our tests, crystals that were too anharmonic mostly came out at 0.4 to 0.9 times their measured conductivities, but CuI at 4 times. The force constants were fitted to the forces in 76 randomly displaced supercells, with Born charges found by perturbation theory with PBEsol+U, on the crystal as relaxed in that, with a U of 6.2 eV on Ni.", "By direction, the solution came to 1.70 W/(m K) in the plane of a and b, and 1.91 along c.", "The heat capacity is 2.66 MJ/(m³ K). In displacements as large as classical thermal motion's, the cubic forces are 22% of the harmonic ones. The strongest bonds set that figure, which says little of a loosely held atom. Over all the modes, most of which carry little heat, the phonons' widths are on average 8.4% of their frequencies. Four-phonon collisions make 12% of the scattering of those that carry the heat.", "Half of the heat is carried by phonons below 50 cm⁻¹, and nine tenths below 138, in a spectrum that reaches 577. Half is carried by free paths of over 8.9 nm, in modes that hold 0.77% of the heat capacity. Half is carried by phonons that are faster than 2.9 km/s, and half by those that live longer than 3.5 ps. These medians follow whichever modes still carry the heat, so more scattering can raise them.", "By frequency, in steps of 25 cm⁻¹ from zero, the shares of the heat are 12, 39, 26, 8, 5, 2, 1, 2, 1 and 1%, with 5% above 250. By branch, counted from the lowest at each wavevector, the first 6 carry 21, 27, 21, 6, 4 and 2%, and the other 48 together 19%.", "These are the 8 modes with the largest shares of the heat on this mesh of 405 wavevectors, each with its number of equivalent wavevectors, its frequency, speed and lifetime, and their joint share: branch 2 at q = (1/9, 0, 1/5), ×12, 28 cm⁻¹, 3.9 km/s, 7.6 ps, 7.6%; branch 1 at q = (1/9, 0, 1/5), ×12, 24 cm⁻¹, 3.1 km/s, 9.9 ps, 6.1%; branch 3 at q = (1/9, 0, 0), ×6, 41 cm⁻¹, 4.7 km/s, 6.4 ps, 5.8%; branch 3 at q = (1/9, 0, 1/5), ×12, 55 cm⁻¹, 4.6 km/s, 3.8 ps, 5.3%; branch 2 at q = (1/9, 0, 0), ×6, 31 cm⁻¹, 3.5 km/s, 6.7 ps, 3.4%; branch 2 at q = (1/9, 0, 2/5), ×12, 47 cm⁻¹, 3.5 km/s, 4.6 ps, 3.0%; branch 2 at q = (2/9, 0, 1/5), ×12, 52 cm⁻¹, 3.7 km/s, 4.1 ps, 2.8%; branch 3 at q = (0, 0, 1/5), ×2, 31 cm⁻¹, 4.7 km/s, 12 ps, 2.7%. The modes nearest Γ also stand for the longer waves that the mesh misses, so their shares, and those of the lowest frequencies, depend on the mesh.", "It would be 10% higher without four-phonon scattering, the same with one isotope of each element, and the same by relaxation times. Tunnelling between modes gives 31% of it, or 0.54 W/(m K), which is left out of the shares of the heat above. Our own correction for the longest sound waves, which phono3py's mesh samples poorly, gives 10% of the conductivity. In grains of 100 nm, whose walls scatter every phonon, it is 1.59 W/(m K), or 90% as much. That includes 0.54 W/(m K) of tunnelling, which was calculated again with the walls' scattering added to the modes' widths. Of the heat in those grains, tunnelling aside, half is carried below 52 cm⁻¹ and nine tenths below 151, and the lowest three branches carry 64%. With tunnelling, the conductivity within such a grain is 1.55 W/(m K) along a, 1.55 along b and 1.69 along c. Tunnelling isn't calculated again for the mean values without four-phonon scattering and with one isotope of each element, but is held at 0.54 W/(m K).", "By the fitted force constants, the lowest optical mode at Γ is 73 cm⁻¹, moving the atoms mostly perpendicular to c, with 70% of its kinetic energy on F and 27% on Ni; and the lowest mode of the waves that double the cell, at M, is 19 cm⁻¹, moving the atoms mostly perpendicular to c, with 46% of its kinetic energy on Sr and 42% on F. Under 40 cm⁻¹ the fit can be off by tens of cm⁻¹, and can hide a weak instability. A mode can be low because its atoms are heavy, so these shares needn't show which atom is held most loosely.", "At 300 K its phonons are strongly damped. Heat then also shifts their frequencies, which is left out, and can change the value by a third or more.", "In its harmonic spectrum, by frozen waves, a mode at Γ or on the zone's boundary is too soft, beside the calculation's noise, to be sure of its frequency or that it's real.", "The remaining notes are on the crystal's structure and ground state.", "Another structure of this formula, one from the Materials Project in space group Cc, which starts out like the crystal and relaxes to a lower minimum that is 2% smaller in volume, lies 12 meV per atom below the crystal.", "The magnetic order is undecided, since the lowest states are too close to rank with confidence.", "The gap depends on the order: in r²SCAN+U and on the same k-points, another state, with a net moment of 3.0 μB per formula unit, has a gap that is 0.07 eV narrower."]}, "run_times": {"this_property": ["Drawing of randomly displaced supercells: 2 s on 4 vCPUs (AMD EPYC).", "r²SCAN+U single point, 67 runs (spin-polarised): from 30 s (54 atoms, 2×2×2 k-mesh) to 7.3 min (90 atoms, 12 k-points) on 16 vCPUs (AMD EPYC), summing to 2.9 h.", "r²SCAN+U single point, 2 runs (72 atoms, 2×2×2 k-mesh, spin-polarised): 2.2 to 4.0 min each on 32 vCPUs (AMD EPYC).", "r²SCAN+U single point, with its SCF unconverged, 7 runs (90 atoms, spin-polarised): from 14 min (2×2×2 k-mesh) to 17 min (8 k-points) on 16 vCPUs (AMD EPYC), summing to 1.8 h.", "r²SCAN+U single point, 8 runs (spin-polarised): from 16 min (72 atoms, 2×2×2 k-mesh) to 55 min (90 atoms, 2×2×2 k-mesh) on 32 vCPUs (AMD EPYC), summing to 4.6 h.", "r²SCAN+U single point, 5 runs (spin-polarised): from 16 min (54 atoms, 16 k-points) to 30 min (72 atoms, 8 k-points) on 16 vCPUs (AMD EPYC), summing to 2.1 h.", "PBEsol+U single point, 4 runs (18 atoms, spin-polarised): from 8 s (32 k-points, light settings) to 29 s (196 k-points) on 4 vCPUs (AMD EPYC), summing to 63 s.", "PBEsol+U search for the lowest filling of the orbitals, 2 runs (18 atoms, 12 k-points, spin-polarised, light settings): 6 s to 3.8 min each on 4 vCPUs (AMD EPYC).", "PBEsol+U relaxation (18 atoms, 48 k-points, spin-polarised, 5 steps): 20 s on 4 vCPUs (AMD EPYC).", "PBEsol+U single point with band energies, 3 runs (18 atoms, 196 k-points, spin-polarised): from 15 s (bands at 21 k-points) to 18 s (bands at 36 k-points) on 16 vCPUs (AMD EPYC), summing to 49 s.", "PBEsol+U DFPT permittivity and Born charges with their ground state (18 atoms, 75 k-points, 144-point k-mesh for the field's response in a reduced basis, spin-polarised): 3.2 min on 16 vCPUs (AMD EPYC).", "phono3py and FourPhonon, phonon Boltzmann transport with three-phonon scattering and randomly sampled four-phonon processes, after a fit of force constants to given forces (18 atoms, 405 three-phonon q-points): 3.8 min on 16 vCPUs (AMD EPYC).", "Together these used 260 vCPU-hours."]}}